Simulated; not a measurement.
{"material": "amorphous Sb₃₅Ge₂₅Se₄₀", "family": "selector and phase-change alloys", "design": {"base": "Ge", "second": "Sb", "second_percent": 35, "third": "Se", "third_percent": 40, "fourth": null, "fourth_percent": 0}, "nominal_atomic_percent": {"Ge": 25.0, "Sb": 35.0, "Se": 40.0}, "method": "One cell of this glass, which learned potentials quenched from the melt and DFT then relaxed. One cell's values scatter about the glass's. The melts were cooled under a load, which was chosen to bring six trial glasses near their measured densities. So fast a quench leaves more disorder than a real glass has, and the composition may really crystallise or unmix. VASP then calculated the cells in r²SCAN+rVV10 at one k-point, without spin. A learned potential proposes how the ions follow a strain or a field, and directions in which it slides are pinned. That can leave one cell's modulus a fifth too high. The moduli are Voigt's averages, an upper bound. Neighbours are counted within 0.4 Å of the sum of their covalent radii but not across four-membered rings, and their means are over the atoms. The mean bond length averages each kind of bond's median. The formation energy is from the elements' crystals and molecules, with no correction. The electrons' responses are plain r²SCAN's. The spectrum is of independent electrons on a finer mesh, with the empty bands raised by HSE06's shift. Tauc's line is fitted where α is 100,000 to 400,000 per cm. The index is at 1550 nm, from that spectrum alone. The index leaves out the defects' absorption, below the Tauc gap or under 0.25 eV in r²SCAN. A nearly gapless cell's index can be a fifth from the others'.", "check_against_measurements": {"summary": "Against measurements on chalcogenide films and glasses, this method's mean error, and its root-mean-square error in a change, were: density 3% low and 4% (32 cases, and 1 with no value); Young's modulus 14% low and 20% (32 cases); index 7% high and 11% (18 cases); dielectric constant κ 4% high and 24% (8 cases, and 2 with no value); Tauc gap 22% low and 29% (27 cases). Over amorphous materials of all sorts, they were 1% high and 2% for 50 bond lengths, and 1% high and 13% for 53 coordination numbers. Between like materials the Tauc gap did no better than predicting no change. There were too few cases to judge dielectric constant κ. No formation energy or thermal conductivity was compared.", "properties": {"density": {"bar": "met", "least_change_taken_as_resolved": "10%"}, "Young's modulus": {"bar": "missed, with an error in a change of 20%, against a bar of 13% and 44% for predicting no change", "least_change_taken_as_resolved": "22%"}, "refractive index": {"bar": "missed, with an error in a change of 11%, against a bar of 3.5% and 22% for predicting no change", "least_change_taken_as_resolved": "13%"}, "mean bond length": {"bar": "missed, with an error in a change of 2.7% among films, against a bar of 2% and 22% for predicting no change", "least_change_taken_as_resolved": "4%"}, "mean coordination number": {"bar": "missed, with an error in a change of 13% (15% among films), against a bar of 10% and 69% for predicting no change", "least_change_taken_as_resolved": "17%"}}, "failed": {"Tauc gap, between like materials": "an error in a change of 29%, against a bar of 9% and 24% for predicting no change"}}, "atoms_in_the_cell": {"Ge": 24, "Sb": 34, "Se": 39}, "density_g_per_cm3": 5.293, "youngs_modulus_gpa": 26.872, "mean_coordination": 2.928, "mean_bond_length_angstrom": 2.623, "formation_energy_ev_per_atom": -0.06, "refractive_index": 4.624, "tauc_gap_ev": 0.388, "bulk_modulus_gpa": 22.361, "shear_modulus_gpa": 10.338, "hse06_gap_between_levels_at_gamma_ev": 0.435, "failures": ["It gave no response to a field. Its gap in r²SCAN is under 0.25 eV, which is too narrow for a finite field."], "structure_from_the_learned_potential": {"cubic_cell_side_angstrom": 14.108, "positions_angstrom": {"Ge": [[8.185, 13.605, 2.028], [5.519, 4.726, 10.726], [13.729, 1.539, 13.465], [5.165, 0.451, 8.315], [2.209, 4.1, 8.92], [2.397, 13.647, 12.438], [11.739, 13.264, 1.41], [3.281, 2.056, 7.732], [13.506, 7.23, 9.254], [8.673, 12.187, 8.126], [8.177, 0.386, 13.745], [1.736, 7.42, 6.16], [13.332, 5.391, 12.733], [3.214, 3.124, 13.775], [4.412, 13.67, 13.855], [10.688, 11.634, 4.502], [1.485, 7.539, 3.729], [3.951, 5.168, 12.587], [8.008, 2.949, 2.746], [6.423, 11.319, 8.637], [12.22, 12.444, 7.266], [1.68, 6.03, 12.064], [7.605, 5.57, 7.887], [10.54, 13.615, 13.389]], "Sb": [[1.995, 7.162, 9.724], [5.344, 6.091, 4.301], [3.72, 10.559, 4.525], [6.159, 8.86, 9.718], [9.424, 10.372, 0.442], [1.568, 4.604, 1.394], [1.695, 2.036, 11.806], [1.312, 9.718, 10.792], [3.71, 1.617, 3.456], [1.302, 10.716, 8.122], [9.746, 4.125, 4.85], [7.187, 6.199, 0.751], [9.587, 7.683, 11.193], [12.066, 5.01, 8.91], [8.848, 13.631, 5.874], [5.566, 10.24, 2.084], [1.225, 0.745, 6.708], [0.473, 12.014, 13.335], [4.147, 10.446, 11.86], [10.672, 10.386, 8.009], [8.357, 2.704, 11.016], [2.671, 10.447, 0.366], [12.906, 7.888, 13.702], [6.394, 12.078, 13.147], [12.43, 8.925, 10.992], [4.746, 3.152, 5.736], [6.309, 13.246, 10.471], [11.045, 0.765, 7.282], [13.598, 8.664, 7.028], [0.06, 3.264, 5.829], [8.991, 3.326, 8.211], [7.058, 1.663, 6.865], [0.212, 13.962, 1.422], [11.482, 7.401, 3.931]], "Se": [[3.337, 12.596, 10.516], [5.27, 5.566, 8.491], [7.574, 11.555, 3.248], [5.784, 2.363, 10.608], [11.54, 10.866, 2.092], [3.295, 6.614, 2.504], [4.919, 12.386, 7.102], [9.831, 7.854, 14.01], [5.037, 7.075, 13.594], [13.943, 3.14, 8.679], [1.465, 9.899, 3.335], [10.33, 0.268, 2.96], [8.016, 9.803, 11.296], [11.474, 4.623, 11.404], [3.708, 12.584, 1.762], [7.687, 5.246, 11.625], [1.308, 2.789, 3.226], [7.853, 6.009, 5.536], [2.341, 5.112, 6.54], [11.976, 1.865, 5.126], [12.03, 0.731, 11.968], [8.438, 7.733, 8.537], [5.12, 1.773, 0.167], [2.473, 13.836, 4.687], [3.918, 8.506, 6.22], [1.481, 7.785, 13.709], [13.73, 12.447, 9.087], [6.952, 7.877, 2.798], [6.807, 0.929, 3.338], [8.916, 13.727, 10.022], [8.763, 2.672, 0.449], [13.701, 6.499, 2.769], [13.087, 11.932, 5.133], [11.563, 5.947, 6.029], [9.824, 9.615, 5.709], [10.24, 5.466, 2.651], [5.881, 4.344, 2.315], [13.096, 3.681, 0.371], [10.678, 11.38, 12.514]]}}, "structure_relaxed_by_dft": {"cubic_cell_side_angstrom": 14.114, "positions_angstrom": {"Ge": [[8.159, 13.659, 1.924], [5.501, 4.767, 10.714], [13.753, 1.524, 13.505], [4.89, 0.323, 8.618], [2.116, 4.23, 8.758], [2.499, 13.651, 12.491], [11.741, 13.24, 1.417], [3.185, 2.068, 7.754], [13.521, 7.333, 9.238], [8.716, 12.064, 8.135], [8.177, 0.521, 13.634], [1.815, 7.485, 6.135], [13.312, 5.363, 12.794], [3.29, 3.213, 13.784], [4.498, 13.615, 13.98], [10.673, 11.674, 4.505], [1.538, 7.545, 3.711], [4.014, 5.283, 12.594], [8.062, 3.098, 2.59], [6.392, 11.444, 8.73], [12.183, 12.48, 7.272], [1.664, 6.057, 12.117], [7.443, 5.645, 7.831], [10.537, 13.61, 13.409]], "Sb": [[2.017, 7.11, 9.726], [5.075, 5.486, 4.588], [3.901, 10.483, 4.519], [6.147, 8.902, 9.706], [9.338, 10.282, 0.486], [1.654, 4.564, 1.459], [1.742, 2.033, 11.895], [1.484, 9.749, 10.709], [3.782, 1.067, 3.5], [1.347, 10.774, 8.038], [9.661, 4.183, 4.789], [7.345, 6.29, 0.684], [9.7, 7.823, 11.018], [11.939, 5.197, 8.977], [8.813, 13.572, 5.886], [5.735, 10.079, 2.03], [1.061, 0.803, 6.789], [0.482, 12.041, 13.282], [4.207, 10.377, 11.97], [10.744, 10.3, 7.954], [8.305, 2.772, 11.01], [2.628, 10.46, 0.384], [12.907, 7.945, 13.645], [6.441, 11.869, 13.266], [12.493, 9.106, 10.958], [4.818, 2.697, 5.713], [6.521, 13.346, 10.72], [10.976, 0.812, 7.287], [13.641, 8.735, 6.962], [14.044, 3.282, 5.73], [8.91, 3.352, 8.112], [6.965, 1.432, 7.198], [0.213, 13.912, 1.404], [11.566, 7.497, 4.053]], "Se": [[3.479, 12.587, 10.578], [5.094, 5.595, 8.501], [7.489, 11.654, 3.234], [5.718, 2.382, 10.765], [11.481, 10.872, 2.149], [3.355, 6.548, 2.541], [4.907, 12.417, 7.107], [9.818, 7.81, 13.713], [5.131, 7.19, 13.596], [13.733, 3.314, 8.488], [1.557, 9.93, 3.419], [10.294, 0.267, 2.91], [8.064, 9.848, 11.232], [11.523, 4.51, 11.469], [3.596, 12.547, 1.843], [7.714, 5.324, 11.454], [1.605, 2.642, 3.199], [7.613, 5.987, 5.409], [2.286, 5.138, 6.425], [11.856, 1.932, 5.08], [12.083, 0.673, 11.989], [8.207, 7.888, 8.262], [5.039, 1.766, 0.435], [2.22, 13.633, 4.88], [4.03, 8.501, 6.268], [1.442, 7.766, 13.791], [13.738, 12.418, 9.092], [7.484, 8.15, 2.527], [6.958, 1.075, 3.342], [9.1, 13.645, 9.935], [8.799, 2.846, 0.28], [13.729, 6.44, 2.89], [13.086, 11.996, 5.134], [11.367, 5.949, 6.088], [9.781, 9.621, 5.638], [10.259, 5.621, 2.666], [5.935, 4.446, 2.275], [13.113, 3.637, 0.431], [10.68, 11.338, 12.618]]}}, "run_times": ["melt and quench on a learned NEP in LAMMPS, and an anneal on PET-MAD-S 1.6, 6 runs (97 to 103 atoms): 1,069 to 1,158 s each on 4 vCPUs (AMD EPYC).", "r²SCAN+rVV10 relaxation in VASP, 6 runs (97 to 103 atoms): 406 to 969 s each on 16 vCPUs (AMD EPYC, Intel Xeon).", "r²SCAN response to a field in VASP, with no result, 2 runs: 145 to 5,416 s each on 16 vCPUs (Intel Xeon).", "r²SCAN+rVV10 elastic constants in VASP, 6 runs (97 to 103 atoms): 554 to 1,429 s each on 16 vCPUs (AMD EPYC, Intel Xeon).", "HSE06 levels in VASP, 4 runs (97 to 103 atoms): 136 to 205 s each on 16 vCPUs (AMD EPYC, Intel Xeon).", "r²SCAN optical spectrum in VASP, 4 runs (97 to 103 atoms): 341 to 523 s each on 16 vCPUs (AMD EPYC, Intel Xeon).", "r²SCAN response to a field in VASP, 2 runs (103 atoms): 1,503 to 2,005 s each on 16 vCPUs (AMD EPYC).", "r²SCAN+rVV10 force constants in VASP, 2 runs (103 atoms): 646 to 710 s each on 16 vCPUs (AMD EPYC)."]}